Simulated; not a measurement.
{"formula": "U(C2O4)2·2H2O", "space_group": "C2/c", "property": "magnetic ground state among collinear orders", "method": {"name": "r²SCAN+rVV10", "program": "dft", "known_error": "On compounds of Ce, Yb and the actinides in our tests, it told rightly whether a magnet has a net moment or is an antiferromagnet in 29 of 41, and gave moments to 30 of 43 that have no magnetic order."}, "notes": ["The moments are spins alone, and a site's is that within a sphere whose radius is about 0.4 of its atom's shortest bond.", "The values with spin–orbit coupling rest on a further run, with no atom moved and the spins started along c. All the others leave it out.", "A partly filled 5f shell has several states in r²SCAN, and a calculation can end in one that is up to 0.1 eV per atom above the lowest, with another gap and another ranking of the magnetic orders.", "The moments on uranium are the spins alone, without the orbital moment, which opposes the spin and is usually as large or larger. The real moments on uranium, and their order, may be quite different, or they may vanish.", "r²SCAN puts the filled 5f levels of uranium too high and the empty ones too low, so the real gap may be much wider than r²SCAN's, as it was by 1.5 to 2 eV in our tests of three dioxides.", "With spin–orbit coupling a gap in r²SCAN+rVV10 is usually too narrow, so it needn't be nearer the real one than the gap without."], "caution": "Some of these results are doubtful; see the notes after them.", "structure": {"cell": {"a": 9.986, "b": 8.456, "c": 9.539, "beta": 89.85}, "sites": [["U", "4e", 0, 0.2458, 0.25], ["H", "8f", 0.2117, 0.1332, 0.7699], ["H", "8f", 0.2055, 0.2559, 0.6443], ["C", "8f", 0.0531, 0.4558, 0.5418], ["C", "8f", 0.067, 0.0337, 0.9749], ["O", "8f", 0.0912, 0.325, 0.4952], ["O", "8f", 0.0938, 0.4773, 0.1508], ["O", "8f", 0.1063, 0.0139, 0.3564], ["O", "8f", 0.1252, 0.1278, 0.0545], ["O", "8f", 0.2462, 0.2732, 0.2711]], "relaxed_in": "r²SCAN+rVV10", "starting_structure": "a measured one from the Crystallography Open Database"}, "values": {"magnetic_order": "ferromagnetic", "kind_of_order_is_decided_in_this_method": false, "net_moment_μB_per_formula_unit": 2.0, "magnetisation_T": 0.12, "site_moments_μB": {"U": 1.75}, "with_spin_orbit": {"sizes_of_spin_moments_μB": {"U": 1.64}, "net_spin_moment_μB_per_formula_unit": 1.89}, "without_it_on_the_same_k_points": {"sizes_of_spin_moments_μB": {"U": 1.75}, "net_spin_moment_μB_per_formula_unit": 2.0}}, "ground_state": {"method": "r²SCAN+rVV10", "program": "dft", "energy_above_hull_meV_per_atom": 60}, "notes_on_the_results": {"notes": ["The lowest orders that were compared lie within 1 meV per magnetic atom of each other, so in this method the crystal would order only below about 10 K, if at all, unless other pairs of spins couple more strongly.", "The magnetic order is undecided, since the lowest states are too close to rank with confidence. One of them has opposed spins and no net moment, and the values are for another.", "No state is clearly lower than this one, of those found from 11 collinear starts. With the full k-points, and relaxed only where that promised a gain, the best other state, in which the share of U–U pairs that are opposed is all at 6.33 Å, all at 6.42 Å and all at 6.90 Å, lies 0.1 meV per U lower. That is so slight that parallel spins are shown by convention. The gap depends on the order: in r²SCAN+rVV10 and on the same k-points, another state, with opposed spins and no net moment, has a gap that is 0.13 eV wider."]}}